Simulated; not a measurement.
{"formula": "Ba2InBi2", "space_group": "Cmc2_1", "property": "optical response and colour of a metal", "method": {"name": "r²SCAN+rVV10", "program": "dft", "known_error": "In our tests on 21 metals, its reflectance near 633 nm missed the measured one by 4 percentage points in the median, but by 19 to 28 in copper, TiN and AuAl₂, and in an earlier test by 38 in VN."}, "notes": ["The spectrum is that of independent particles, without local fields or spin–orbit coupling. The free electrons' damping isn't calculated, but taken as 0.1 eV. The transitions between bands are smeared by 0.1 eV, and their lifetimes, which would smooth peaks and dips, are left out.", "A reflectance is a flat surface's at normal incidence, and the colour is that of its mirror reflection in daylight. They and ε are means over polarisations. The film is free-standing and has that mean ε, and the sunlight is AM1.5G. The sphere is far smaller than the wavelength, and a value for a range is a mean over photon energy.", "The lowest plasmon is taken as the first energy at which ε₁ rises through zero with an ε₂ under 2, or under 5 if that zero is sharp. The strongest peak of energy loss can lie far higher. Over 8 eV ε₁ often grazes zero, so the plasmon can be many eV wide, and another zero could have counted. Its energy hasn't been tested against measurement."], "caution": "The crystal's structure or ground state is in some doubt; see the notes after the results.", "structure": {"cell": {"a": 4.975, "b": 18.279, "c": 9.159}, "sites": [["Ba", "4a", 0, 0.0323, 0], ["Ba", "4a", 0, 0.2026, 0.3564], ["In", "4a", 0, 0.4087, 0.1439], ["Bi", "4a", 0, 0.1729, 0.7377], ["Bi", "4a", 0, 0.4393, 0.7863]], "relaxed_in": "r²SCAN+rVV10", "starting_structure": "a calculated one from the Alexandria database"}, "values": {"unscreened_plasma_energy_of_free_electrons_eV": 1.87, "least_unscreened_plasma_energy_over_polarisations_eV": 1.12, "polarisation_of_plasmon_and_onset": "along c", "lowest_plasmon_eV": 10.0, "interband_onset_eV": null, "reflectance_percent": {"450 nm": 44, "550 nm": 40, "633 nm": 38, "650 nm": 37}, "permittivity_at_633_nm": {"ε1": 12, "ε2": 10}, "interband_ε2": {"0.5 eV": 3.8, "0.75 eV": 6.5, "1 eV": 8.5, "1.25 eV": 7.8, "1.5 eV": 7.9, "2 eV": 11, "3 eV": 14, "5 eV": 5.8}, "colour_CIELAB": {"L*": 70, "a*": 0, "b*": -4, "C*": 4}, "sunlight_absorbed_by_an_opaque_piece_percent": 62, "daylight_through_a_10_nm_film_percent": 33, "width_of_hyperbolic_range_eV": 0.1, "absorption_of_a_small_sphere_in_water_um2_per_um3": {"400 to 700 nm": 11, "700 to 1350 nm": 4.3}, "mean_interband_ε2_from_800_to_2500_nm": 7.2}, "ground_state": {"method": "r²SCAN+rVV10", "program": "dft", "energy_above_hull_meV_per_atom": 70, "magnetic_order": "none"}, "notes_on_the_results": {"notes": ["The free electrons' plasma energy is 1.87 eV (2.0 along a, 1.1 along b and 2.3 along c). The plasmon is given for light polarised along c, where the crystal conducts best. That polarisation's ε₁ first rises through zero at 0.54 eV, but with an ε₂ of 7.1 that is too damped to count as a plasmon. The lowest zero that is sharp, or has little loss, is the plasmon at 10.00 eV.", "Up to 8 eV, the mean ε₂ of the transitions between bands has a local peak of 15 at 2.8 eV. For light polarised along c, the ε₂ of the transitions between bands is already over 1 at 0.3 eV, the lowest energy that is looked at, so no onset is given. A clear window, in which it stays under 1 just above the plasmon, is looked for only where the plasmon lies under 5 eV.", "At 633 nm, depending on the polarisation, it reflects 40% along a, 38% along b and 37% along c, a contrast of 3 points.", "The absorption of a small sphere of it in water has no strong, clear peak between 0.5 and 5 eV, but rises to 90 μm² per μm³ by 5 eV. The sphere's plasmon needs ε₁ near −3.5 and a small ε₂.", "From 0.35 eV to 0.45 eV the crystal is hyperbolic: ε₁ is negative for one polarisation and positive for another, and in both larger in size than ε₂. The loss matters least at 0.43 eV, where ε is −0.14 + 6.4i along a, 9.7 + 7.8i along b and −10 + 8.2i along c. Its lower end is set by the positive ε₁, and just beyond it ε is 8.2 + 8.6i along b. Its upper end is set by the negative ε₁, and just beyond it ε is −6.6 + 7.5i along c.", "The remaining notes are on the crystal's structure and ground state.", "Started from a learned potential's guess instead, DFT relaxes the crystal into another form, with space group Cmc2_1 and 39.21 Å³ per atom, which is 4 meV per atom lower."]}, "run_times": {"this_property": ["r²SCAN+rVV10 single point with independent-particle optics (10 atoms, 160 k-points, 80-point k-mesh for the optics, 193 bands, k·p interpolation between the k-points): 49 s on 16 vCPUs (AMD EPYC)."]}}